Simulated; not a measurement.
{"title": "Diffusion of Cd through W₂C, by W vacancies", "series": ["Cd in conducting carbides, on a metal's site", "Guests in W₂C, on the W site"], "method": "Plane-wave PAW DFT in our DFT code, in a neutral periodic cell of the ideal crystal, of fixed size, at 0 K, with no zero-point energy or spin–orbit coupling. The learned potential PET-OMat-S 1.0 proposed starting structures, and gives none of the values. r²SCAN relaxed them with quicker settings: a 2×2×2 k-mesh, a smearing of 0.2 eV, coarser grids, larger cores for a host's late metals, and plane waves that fade out around 390 eV. r²SCAN's energies are single points at those structures, on a 6×6×6 mesh (interpolated from a coarser one) with that cutoff at 390 eV and a search for lower electronic and magnetic states, and are extrapolated from a smearing of 0.1 eV to none. PBEsol, RPBE and optB86b-vdW gave single points on the coarse mesh, with spin only where r²SCAN has moments and with those structures stretched to each one's own lattice, and take r²SCAN's correction for the mesh.", "search": "The potential found 27 forms and tried 139 paths between them. r²SCAN then made 22 relaxations, screened the saddles that could matter by single points, and made 24 climbing-image elastic bands, from bent starts. No saddle's vibrations were calculated. The search allows one vacancy, within 5.3 Å of the guest, and at most one host atom on a wrong site, so it leaves out clusters of vacancies. This is diffusion through the perfect lattice, while in a real film grain boundaries are often much faster.", "definitions": "The migration barrier is the highest saddle of the lowest path found on which the guest can travel without end, over the defect's lowest form. The pair has to travel as a whole, so the vacancy must also get round the guest, or leave it and come back. A binding energy is positive where the two attract. The activation energies are the highest saddle over the lone guest on its site, with and without the cost of making the vacancy, and hold at low temperature while few guests are paired. But where a vacancy costs less than the binding energy, most guests on these sites are paired in equilibrium, so the one with equilibrium vacancies counts from the pair, and equals the migration barrier. Clusters aren't allowed for. A guest that prefers another sort of site has to pay that difference too. A removed host atom goes to a reservoir at either of two limits. Each is where the host meets that pure element (body-centred cubic W; diamond) or, if that comes first, where the other element's vacancies cost nothing. Each method has its own limits, which are named as in r²SCAN. These are outer bounds, which ignore antisites, the host's other compounds and any that the guest would form. A relaxation volume is by how much the defect would swell the crystal at a fixed shape (which the bulk modulus also assumes), and directions are on the conventional cell's three axes.", "known_errors": "Against measurements, the main method's activation energies with equilibrium vacancies, taken at a pure element's chemical potential or midway between the two and not at these records' narrower limits, were 51% off on average (2.25 eV, and at worst 101% too high, for Mo in MoSi₂) for 10 cases in TiC, ZrC, NbC, NiAl, MoSi₂, TiSi₂, CoSi₂ and TiN, and 9 were too high. That misses our mark for the values. The other functionals erred alike. The cell's size and the search's limits explain a part. The rest, which wasn't tested, is probably that real samples are off stoichiometry, and diffuse by clusters of defects or along boundaries. So diffusion in a real film may be many decades faster. The barrier wasn't checked apart from the other terms. In tests, a final mesh 1.6 times as dense moved 9 barriers by 0.01 eV on average (0.4% of their size, and 0.03 eV at most), and 21 vacancies' formation energies by 0.03 eV on average (1.4% of their size, and 0.13 eV at most). Cells of twice the size moved 14 barriers by 0.09 eV on average (3.0% of their size, and 0.39 eV at most), and 12 vacancies' formation energies by 0.07 eV on average (2.3% of their size, and 0.29 eV at most). VASP in our DFT code's place moved 7 barriers by 0.01 eV on average (0.3% of their size, and 0.02 eV at most), and 4 vacancies' formation energies by 0.01 eV on average (0.3% of their size, and 0.02 eV at most). The search can miss a lower path or form. Of 53 routes that a test searched again, twice as hard and with other potentials, 4 ended with a saddle or a resting form over 0.1 eV lower, and 2 with one that much higher, by up to 23% of the barrier. Binding energies are less sure in proportion. The denser mesh moved 7 of them by 0.03 eV on average (9% of their size, and 0.06 eV at most), and the larger cells moved 10 by 0.04 eV (10%, and 0.14 eV at most).", "host": {"name": "W₂C", "structure": "ε-Fe₂N type, a hexagonal metal with half its octahedral holes filled", "space_group": "P-31m (162)", "r²SCAN lattice constants, Å": [5.226, 5.226, 4.745], "r²SCAN bulk modulus, GPa": 352, "supercell": "108 sites, at least 11.48 Å from their images", "formation energy, eV per atom": {"r²SCAN": -0.03, "PBEsol": -0.08, "RPBE": -0.05, "optB86b-vdW": -0.07}, "r²SCAN mean Bader charges, e": {"W": 0.89, "C": -1.78}, "r²SCAN chemical potentials, in eV from the pure elements'": {"W-rich": {"W": 0.0, "C": -0.08}, "C-rich": {"W": -0.04, "C": 0.0}}}, "values": {"migration barrier, eV": {"r²SCAN": 3.36, "PBEsol": 3.52, "RPBE": 3.33, "optB86b-vdW": 3.37}, "vacancy's formation energy, eV": {"against pure W": {"r²SCAN": 1.42, "PBEsol": 1.89, "RPBE": 1.39, "optB86b-vdW": 1.73}, "W-rich": {"r²SCAN": 1.42, "PBEsol": 1.87, "RPBE": 1.37, "optB86b-vdW": 1.7}, "C-rich": {"r²SCAN": 1.38, "PBEsol": 1.76, "RPBE": 1.31, "optB86b-vdW": 1.63}}, "activation energy with equilibrium vacancies, eV": {"W-rich": {"r²SCAN": 4.31, "PBEsol": 4.9, "RPBE": 4.22, "optB86b-vdW": 4.57}, "C-rich": {"r²SCAN": 4.27, "PBEsol": 4.8, "RPBE": 4.17, "optB86b-vdW": 4.49}}, "binding energy of the lowest pair, eV": {"r²SCAN": 0.47, "PBEsol": 0.48, "RPBE": 0.47, "optB86b-vdW": 0.51}, "activation energy at a fixed concentration of vacancies, eV": {"r²SCAN": 2.89, "PBEsol": 3.04, "RPBE": 2.86, "optB86b-vdW": 2.87}, "r²SCAN binding energy of a pair 5.17 Å apart, partly with the quicker settings, eV": 0.03, "the path's highest hop that moves the guest": {"in which": "an atom of W moves 3.03 Å and the guest moves 1.38 Å", "its top over the lowest pair, eV": {"r²SCAN": 3.36, "PBEsol": 3.52, "RPBE": 3.33, "optB86b-vdW": 3.37}}, "directions": "That barrier is for travel within the (0 0 1) plane or any equivalent. A vacancy that goes further than 5.3 Å from the guest wasn't tried, and might open more directions at that barrier.", "migration barrier in all three dimensions (an upper bound), eV": {"r²SCAN": 3.61, "PBEsol": 3.66, "RPBE": 3.56, "optB86b-vdW": 3.56}, "agreement": "r²SCAN, PBEsol, RPBE and optB86b-vdW put the migration barrier from 3.33 to 3.52 eV, a spread of 6% of r²SCAN's value."}, "rates": {"about": "Each is log₁₀ of a rate in s⁻¹, as ν exp(−E/kT) with that functional's energy. ν is 2.9 THz, the frequency in a sine-shaped well of the limiting hop's r²SCAN height, length and mass. That leaves out the entropy and the number of equivalent hops, which can add two or more decades, and an error of 0.1 eV is 0.75 decades at 400 °C.", "one pair's passages over the highest saddle": {"100 °C": {"r²SCAN": -33.0, "PBEsol": -35.1, "RPBE": -32.5, "optB86b-vdW": -33.1}, "400 °C": {"r²SCAN": -12.7, "PBEsol": -13.9, "RPBE": -12.5, "optB86b-vdW": -12.8}, "800 °C": {"r²SCAN": -3.3, "PBEsol": -4.1, "RPBE": -3.2, "optB86b-vdW": -3.4}}}, "the lowest form, in r²SCAN": {"form": "The guest lies off the sites, 0.9 Å from the nearest. Empty sites: W (0.9 Å from the guest), W (2.0 Å from the guest).", "guest's nearest atoms' distances, Å": {"C": [2.35, 2.45, 2.45, 2.91], "W": [2.73, 2.73, 2.73, 2.73]}, "guest's Bader charge, e": 0.51, "guest's Bader volume, Å³": 15.1, "guest's moment, μB": 0.0, "relaxation volume, Å³": -1.0, "atoms around the guest (x y z from it, Å)": "C -1.15 -1.99 0.49; C 1.48 -0.46 -1.89; C -1.14 1.05 -1.89; W -2.09 -0.50 1.68; W 0.61 -2.06 1.68; W 2.41 1.08 -0.71; W -0.27 2.62 -0.71; C 1.43 2.48 0.51; W 2.35 -1.96 -0.71; W -2.87 1.05 -0.71; C 1.45 -0.46 2.78; C -1.13 1.02 2.78; W 0.59 1.03 -3.06"}, "the highest saddle, in r²SCAN": {"on a hop in which": "an atom of W moves 3.03 Å and the guest moves 1.38 Å", "guest's nearest atoms' distances, Å": {"C": [2.17, 2.31, 2.54], "W": [2.74]}, "guest's Bader charge, e": 0.47, "guest's Bader volume, Å³": 14.6, "guest's moment, μB": 0.01, "relaxation volume, Å³": 3.2, "atoms around the guest (x y z from it, Å)": "C -1.31 -1.53 0.81; C 1.49 0.10 -1.76; C -1.22 1.54 -1.61; W 0.62 1.70 2.06; W -2.15 0.04 1.87; W 2.33 1.57 -0.47; W 2.49 -1.43 -0.72; W -0.31 -2.94 -0.33; W 1.73 -2.02 1.58; W -0.39 3.05 -0.43; C 1.37 -0.12 2.91; W 0.51 1.59 -2.82; W 0.60 -1.40 -2.90; W -2.97 1.57 -0.45; W -3.05 -1.49 -0.40; C 1.40 3.07 0.69"}, "path": {"about": "Energies here are r²SCAN's with the quicker settings, over form A, which is the lowest with the final ones. These hops can be repeated without end, and each round advances the guest by 2.61 Å along [1 0 0] on average.", "forms": {"A": {"energy, eV": 0.0, "form": "The guest lies off the sites, 0.9 Å from the nearest. Empty sites: W (0.9 Å from the guest), W (2.0 Å from the guest)."}, "B": {"energy, eV": 0.45, "form": "The guest is on a site of W, 0.53 Å from its centre. Empty site: W (2.6 Å from the guest)."}, "C": {"energy, eV": 0.5, "form": "The guest is on a site of W, 0.32 Å from its centre. Empty site: W (2.8 Å from the guest)."}, "D": {"energy, eV": 0.44, "form": "The guest is on a site of W, 0.25 Å from its centre. Empty site: W (5.1 Å from the guest)."}, "E": {"energy, eV": 0.14, "form": "The guest lies off the sites, 1.52 Å from the nearest. Empty sites: W (1.5 Å from the guest), W (1.5 Å from the guest)."}}, "hops": [{"from": "A", "to": "B", "in which": "an atom of W moves 3.04 Å", "top, eV": 3.29}, {"from": "B", "to": "C", "in which": "the guest moves 2.36 Å", "top, eV": 0.87}, {"from": "C", "to": "D", "in which": "an atom of W moves 2.82 Å", "top, eV": 2.6}, {"from": "D", "to": "E", "in which": "an atom of W moves 3.03 Å and the guest moves 1.38 Å", "top, eV": 3.37}, {"from": "E", "to": "D", "in which": "an atom of W moves 3.03 Å and the guest moves 1.38 Å", "top, eV": 3.37}, {"from": "D", "to": "C", "in which": "an atom of W moves 2.82 Å", "top, eV": 2.6}, {"from": "C", "to": "B", "in which": "the guest moves 2.36 Å", "top, eV": 0.87}, {"from": "B", "to": "A", "in which": "an atom of W moves 3.04 Å", "top, eV": 3.29}, {"from": "A", "to": "A", "in which": "the guest moves 1.14 Å", "top, eV": 0.04}]}, "run_times": ["r²SCAN relaxation of the perfect supercell, in our DFT code (108 atoms): 67 s on 16 vCPUs (AMD EPYC).", "r²SCAN single points at the full cutoff, on the fine mesh with a search for lower electronic states, and on the coarse mesh, in our DFT code, 2 runs (107 to 108 atoms): 390 to 398 s each on 32 vCPUs (AMD EPYC, Intel Xeon).", "single points in PBEsol, RPBE, optB86b-vdW, in our DFT code, 2 runs (107 to 108 atoms): 149 to 164 s each on 8 vCPUs (AMD EPYC).", "relaxations of a reference crystal or molecule in each functional, in our DFT code, 8 runs (1 to 9 atoms): 4 to 70 s each on 8 vCPUs (AMD EPYC, AMD EPYC 9755, Intel Xeon 6975P-C).", "a search for forms and paths with the learned potential PET-OMat-S 1.0, which only proposes structures (107 atoms): 963 s on 8 vCPUs (Intel Xeon).", "a stretch of the search for the lowest path, which is many r²SCAN relaxations and elastic bands, in our DFT code (107 atoms): 557 s on one H100.", "r²SCAN single points at the full cutoff, on the fine mesh with a search for lower electronic states, and on the coarse mesh, in our DFT code, 8 runs (107 to 108 atoms): 29 to 46 s each on one H100.", "single points in PBEsol, RPBE, optB86b-vdW, in our DFT code, 2 runs (107 to 108 atoms): 11 to 47 s each on one H100.", "a search for single sites' forms with the learned potential PET-OMat-S 1.0, which only proposes structures, 2 runs (107 to 108 atoms): 65 to 412 s each on 4 vCPUs (AMD EPYC).", "r²SCAN relaxations of one site, in our DFT code, 2 runs (107 to 108 atoms): 119 to 577 s each on 8 vCPUs (AMD EPYC, AMD EPYC 9755)."]}